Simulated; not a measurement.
{"formula": "Mg3V2Al18", "space_group": "Fd-3m", "property": "Bader charges", "method": {"name": "r²SCAN, with Bader's analysis of the density", "program": "our DFT code", "known_error": "In our tests on over 100 crystals, our DFT code's and VASP's mean charges of an element differed by 0.01 e in the median, and by about 0.3 e at most, in perchlorates, where our DFT code's match a calculation with all the electrons."}, "notes": ["Sites are numbered by element in the order of the structure's list, and are given only where an element's atoms differ by 0.05 e or more.", "A Bader charge is not an oxidation state: in a salt it's usually smaller, and in an alloy it also counts how the atoms share the space.", "Our own script averages the atoms' charges, and gives any maximum of the density on a bond between two like atoms of a non-metal or metalloid to those atoms.", "Electrons between the atoms, as in an electride, count as an atom's unless the density has a maximum there."], "structure": {"origin_choice": 2, "cell": {"a": 14.478}, "sites": [["Mg", "8a", 0.125, 0.125, 0.125], ["Mg", "16c", 0, 0, 0], ["V", "16d", 0.5, 0.5, 0.5], ["Al", "48f", 0.4856, 0.125, 0.125], ["Al", "96g", 0.0584, 0.0584, 0.3257]], "relaxed_in": "r²SCAN", "starting_structure": "a calculated one from the Materials Project"}, "values": {"mean_charges_e": {"Mg": 1.51, "V": -0.27, "Al": -0.22}, "charges_of_unlike_sites_e": {"Al1": -0.06, "Al2": -0.3}, "mean_basin_volumes_Å3": {"Mg": 7.1, "V": 14.7, "Al": 18.3}}, "ground_state": {"method": "r²SCAN", "program": "our DFT code", "energy_above_hull_meV_per_atom": 0, "magnetic_order": "none"}, "run_times": {"this_property": ["Our DFT code, r²SCAN single point with Bader charges (46 atoms, 5×5×5 k-mesh): 87 s on 16 vCPUs (AMD EPYC)."]}}